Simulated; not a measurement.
{"formula": "Cs2RbV3F12", "space_group": "P-1", "property": "Bader charges", "method": {"name": "r²SCAN+U (U = 1 eV on V), with Bader's analysis of the density", "program": "our DFT code", "known_error": "In our tests on over 100 crystals, our DFT code's and VASP's mean charges of an element differed by 0.01 e in the median, and by about 0.3 e at most, in perchlorates, where our DFT code's match a calculation with all the electrons."}, "notes": ["A Bader charge is not an oxidation state: in a salt it's usually smaller, and in an alloy it also counts how the atoms share the space.", "Our own script averages the atoms' charges, and gives any maximum of the density on a bond between two like atoms of a non-metal or metalloid to those atoms.", "The remaining notes are on the crystal's structure and ground state.", "The crystal's structure is within 0.1 Å of space group C2/m.", "In our tests on five chlorides and bromides, the gap in r²SCAN with a U was up to 1.5 eV too narrow. We have tested no fluoride, whose gap may be several eV too narrow.", "r²SCAN+U can choose the wrong magnetic order, or give one to a crystal that really has none.", "With a U, an order of the d orbitals can distort a crystal far more than it really does."], "caution": "The crystal's structure or ground state is in some doubt; see the notes after the results.", "values": {"mean_charges_e": {"Cs": 0.95, "Rb": 0.91, "V": 2.12, "F": -0.76}, "mean_basin_volumes_Å3": {"Cs": 37.0, "Rb": 24.2, "V": 7.8, "F": 15.2}}, "structure": {"cell": {"a": 7.452, "b": 7.494, "c": 7.495, "alpha": 60.28, "beta": 62.68, "gamma": 62.72}, "sites": [["Cs", "2i", 0.1518, 0.6327, 0.6281], ["Rb", "1a", 0, 0, 0], ["V", "1d", 0.5, 0, 0], ["V", "1e", 0.5, 0.5, 0], ["V", "1f", 0.5, 0, 0.5], ["F", "2i", 0.2077, 0.0528, 0.5698], ["F", "2i", 0.208, 0.5693, 0.0521], ["F", "2i", 0.2128, 0.1164, 0.1272], ["F", "2i", 0.4375, 0.1024, 0.7328], ["F", "2i", 0.4401, 0.7218, 0.1016], ["F", "2i", 0.4749, 0.2974, 0.3074]], "relaxed_in": "r²SCAN+U (U = 1 eV on V)", "starting_structure": "a calculated one from the Alexandria database"}, "ground_state": {"method": "r²SCAN+U", "program": "our DFT code", "energy_above_hull_meV_per_atom": 0, "magnetic_order": "ferromagnetic", "kind_of_order_is_decided_in_this_method": false}, "notes_on_the_results": {"notes": ["The remaining notes are on the crystal's structure and ground state.", "The crystal's relaxation moved far from the starting structure.", "The crystal's relaxation began in space group R-3m with 18 atoms in the primitive cell, and didn't keep that symmetry.", "The magnetic order is undecided, since an order that lay near or below parallel spins in rougher runs has no final run on this structure."]}, "run_times": {"this_property": ["Our DFT code, r²SCAN+U single point with Bader charges (18 atoms, 256 k-points, spin-polarised): 2.4 min on 16 vCPUs (Intel Xeon)."]}}